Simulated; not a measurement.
{"formula": "AuRhS2", "space_group": "P2/c", "property": "spin–orbit splittings at the band edges", "method": {"name": "r²SCAN with spin–orbit coupling", "program": "dft", "known_error": "In our tests on 11 semiconductors with no atom heavier than tellurium, r²SCAN's split-off energies were typically 5% under the measured ones (in Carrier and Wei, arXiv:cond-mat/0403409), while its gaps are usually too narrow, and its spin splittings have had only one test against measurement (Sakano et al., arXiv:1205.3005)."}, "notes": ["The bands, and so the gap, were made self-consistent with spin–orbit coupling, with no atom moved.", "The crystal has an inversion, which with time reversal keeps every level twofold, so no band's spins are split.", "Coordinates of k are in the reciprocal axes of the conventional cell."], "caution": "The crystal's structure or ground state is in some doubt; see the notes after the results.", "structure": {"cell": {"a": 6.821, "b": 3.556, "c": 6.167, "beta": 98.24}, "sites": [["Au", "2a", 0, 0, 0], ["Rh", "2f", 0.5, 0.2481, 0.25], ["S", "4g", 0.3226, 0.2321, 0.5535]], "relaxed_in": "r²SCAN", "starting_structure": "a calculated one from the Alexandria database"}, "values": {"r²SCAN_gap_without_the_coupling_eV": 0.42, "r²SCAN_gap_with_the_coupling_eV": 0.37, "valence_top_at": "zone-boundary point k = (0, 0.5, 0)", "conduction_bottom_at": "zone-boundary point k = (0, 0.5, 0)", "valence_spin_splitting_meV": 0, "valence_spin_splitting_coefficient_α_eV_Å": 0, "conduction_spin_splitting_meV": 0, "conduction_spin_splitting_coefficient_α_eV_Å": 0}, "ground_state": {"method": "r²SCAN", "program": "dft", "energy_above_hull_meV_per_atom": 59, "magnetic_order": "none"}, "notes_on_the_results": {"notes": ["Without the coupling, neither edge is a threefold level that lies clear of the other bands, so no split-off energy is given.", "The remaining notes are on the crystal's structure and ground state.", "The crystal lies 59 meV per atom above another structure of this formula, one from OQMD in space group R-3m.", "In r²SCAN, a gap as narrow as this crystal's is often half the real one, or less."]}, "run_times": {"this_property": ["r²SCAN+SOC single point with band energies (8 atoms, 100 k-points, with a search for the band edges over many further k-points): 6 s on 16 vCPUs (AMD EPYC)."]}}